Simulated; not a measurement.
{"material": "amorphous Fe₅₅P₂₀Hf₁₇B₈", "nominal_atomic_percent": {"B": 8.0, "Fe": 55.0, "Hf": 17.0, "P": 20.0}, "how_its_cells_were_made": "The learned potential PET-OMat-S 1.0 cooled 4 melts of about 100 atoms (starting temperature 3700 to 3900 K) at 100 to 110 K/ps, with its pressure corrected to DFT's, to 45% of their starting temperature, and then to 300 K in a few ps. VASP, in r²SCAN at one k-point, with collinear spin from a ferromagnetic start, then relaxed each glass's atoms and volume at 0 K. So fast a quench leaves more disorder than a real glass has, and the composition may really crystallise or unmix.", "cell": "Number 2 of 3. One cell's values scatter about the glass's.", "atoms_in_the_cell": {"B": 8, "Fe": 55, "Hf": 17, "P": 20}, "structure": {"method": "A learned potential's quench, relaxed in r²SCAN by VASP.", "cubic_cell_side_angstrom": 10.913, "positions_angstrom": {"B": [[0.79, 7.27, 5.17], [0.66, 5.48, 1.24], [3.74, 6.46, 3.77], [3.71, 7.26, 6.62], [9.47, 5.17, 9.34], [10.17, 6.61, 8.57], [1.9, 4.31, 4.66], [3.32, 1.01, 3.12]], "Fe": [[7.74, 7.99, 3.58], [10.12, 6.75, 1.9], [9.76, 1.26, 2.77], [0.57, 8.38, 9.21], [9.73, 6.86, 4.36], [7.21, 1.38, 2.63], [2.28, 8.15, 3.85], [3.66, 7.93, 8.51], [6.57, 2.65, 7.57], [3.56, 2.82, 10.41], [5.71, 1.93, 0.67], [0.29, 6.17, 10.28], [7.28, 5.13, 8.95], [4.33, 9.62, 6.93], [9.84, 10.71, 9.73], [2.68, 5.3, 0.88], [3.54, 7.26, 2.02], [8.3, 9.79, 1.94], [2.96, 9.75, 2.14], [2.25, 2.23, 4.33], [3.32, 8.68, 10.83], [1.35, 7.69, 1.04], [9.91, 8.6, 0.22], [8.17, 5.33, 2.59], [6.25, 7.33, 9.96], [7.09, 9.46, 5.69], [5.38, 9.56, 9.44], [5.59, 5.87, 2.96], [8.43, 0.12, 4.32], [7.28, 5.99, 4.98], [2.61, 6.17, 5.3], [4.78, 4.07, 1.09], [1.28, 6.15, 3.18], [6.94, 0.85, 9.32], [8.68, 6.79, 10.2], [8.39, 0.8, 0.43], [4.05, 0.13, 0.07], [4.8, 2.65, 3.28], [6.96, 5.06, 0.37], [3.3, 4.56, 3.27], [4.99, 0.25, 2.39], [2.61, 10.57, 4.44], [1.24, 0.76, 2.42], [1.21, 3.67, 10.8], [4.9, 5.87, 5.36], [10.48, 7.6, 6.84], [10.05, 2.46, 5.03], [2.83, 2.66, 1.86], [9.71, 9.4, 5.56], [0.28, 5.24, 5.3], [1.34, 10.09, 0.17], [1.2, 3.28, 6.37], [10.78, 1.77, 0.36], [0.2, 4.14, 8.71], [9.79, 4.6, 0.45]], "Hf": [[8.54, 0.8, 6.89], [9.11, 5.1, 6.97], [1.17, 1.12, 8.64], [7.09, 3.2, 4.85], [3.95, 3.55, 5.96], [1.82, 9.07, 6.47], [0.24, 3.69, 2.75], [4.72, 8.47, 4.54], [6.02, 7.4, 7.3], [5.69, 8.61, 1.49], [0.02, 9.09, 3.16], [4.49, 5.16, 9.08], [8.8, 2.81, 9.56], [1.63, 6.09, 7.61], [5.24, 0.73, 5.27], [8.43, 8.75, 8.53], [4.41, 1.37, 8.34]], "P": [[10.57, 9.98, 7.66], [9.23, 4.57, 4.41], [8.32, 7.64, 6.08], [7.98, 7.34, 1.32], [6.57, 10.07, 3.55], [2.05, 1.36, 0.22], [2.56, 3.58, 8.38], [6.34, 10.42, 7.56], [2.98, 10.07, 8.95], [6.46, 10.67, 0.33], [6.31, 4.8, 6.83], [2.68, 1.03, 6.31], [6.64, 3.67, 2.33], [10.28, 10.63, 1.14], [2.43, 6.74, 9.98], [10.2, 2.6, 7.36], [4.91, 6.27, 0.56], [6.06, 3.18, 9.73], [8.94, 2.81, 1.37], [10.83, 0.37, 4.61]]}}, "density": {"method": "The volume that VASP's r²SCAN gave after the learned potential's quench.", "known_error": "Against 31 measured amorphous metals it was 3% high on average, and its root-mean-square error in a change was 9%.", "g_per_cm3": 8.7}}